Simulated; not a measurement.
{"material": "amorphous Sn₀.₇Zr₀.₃O₂ on Si", "family": "amorphous insulators on silicon, germanium and other cubic channels", "design": {"channel": "Si", "host": "Sn", "guest": "Zr", "share": 0.3, "nitrogen": 0}, "what": "one cell of amorphous Sn₀.₇Zr₀.₃O₂", "formula": "Sn25Zr11O72", "method": "Quenched from the melt with the learned potential PET-MAD, which also gave the vibrations, and relaxed with its cell in r²SCAN (our DFT code). The gap with vibrations is from one snapshot, so its difference from the gap at rest is noisy. A gap is at Γ. It passes over one filled level for every 20 anions, and up to as many empty ones that are spread over fewer than ten atoms. The optical permittivity is from r²SCAN in VASP.", "check_against_measurements": {"summary": "This method failed its check, against internal photoemission from one group on 12 channels and photoemission from seven groups on silicon. Between channels, a change in the insulator's conduction edge over the channel's valence edge was 0.68 eV off (root mean square), where 0.5 was allowed and predicting no change gives 0.70. A change of insulator was 0.69 eV off for electrons, against 0.64, and 0.87 for holes, against 0.92. Without silica, both were about twice as far off as predicting no change. Against internal photoemission, the conduction edges of insulators other than silica lay 0.5 eV too low on silicon, on average, and 0.5 eV too high on germanium. Barriers for holes were 0.7 eV too high on average, and Al₂O₃'s and HfO₂'s on silicon 0.9 to 2.3 eV too high. Nine of the alloy channels weren't compared, SiGe among them. The channel's gap, which the barrier for electrons subtracts, is unchecked, as are the density, the permittivity and the bonds.", "properties": {}}, "caveats": ["By our own rule, a cell is partly crystallised if its cations' strongest Bragg peak is over half a perfect crystal's. Glassy ones have 0.15 to 0.4 of it, and some lie between.", "The hybrid's gaps of these glasses can miss those of real films by about 2 eV either way. Silica's is 9.9 eV against a measured 8.9 (Afanas'ev and Stesmans, 2000)."], "quench_ps": 14.7, "partly_crystallised": false, "density_g_cm3": 5.683, "optical_permittivity_zz": 4.01, "gap_ev": {"r2scan": 2.477, "hse06": 3.503, "dielectric_dependent_pbe0": 4.237, "dielectric_dependent_pbe0_with_vibrations": 4.069}, "cations": {"Sn": {"anions_around": 5.52, "median_bond_angstrom": 2.046}, "Zr": {"anions_around": 6.455, "median_bond_angstrom": 2.172}}, "largest_force_left_ev_angstrom": 0.012, "structure_from_learned_potential": {"lattice_angstrom": [[11.465, 0.0, 0.0], [0.0, 11.465, 0.0], [0.0, 0.0, 11.465]], "sites_fractional": [["Zr", 0.6996, 0.4545, 0.2554], ["O", 0.8437, 0.742, 0.4873], ["O", 0.7557, 0.0429, 0.952], ["Zr", 0.0106, 0.0022, 0.2389], ["Sn", 0.2118, 0.4262, 0.2026], ["Zr", 0.1286, 0.4396, 0.5022], ["O", 0.8571, 0.8023, 0.7384], ["Sn", 0.0029, 0.3999, 0.794], ["Sn", 0.9739, 0.5546, 0.0676], ["O", 0.9294, 0.0976, 0.375], ["Sn", 0.4937, 0.7689, 0.3073], ["O", 0.6046, 0.8444, 0.8778], ["O", 0.5909, 0.4032, 0.0857], ["Sn", 0.9804, 0.7079, 0.364], ["Sn", 0.4775, 0.0386, 0.4523], ["Sn", 0.4715, 0.3755, 0.4861], ["Zr", 0.4569, 0.7598, 0.8914], ["O", 0.7892, 0.265, 0.9552], ["Sn", 0.323, 0.0525, 0.6867], ["O", 0.4011, 0.91, 0.3656], ["O", 0.5015, 0.5439, 0.5259], ["O", 0.1449, 0.7828, 0.3281], ["O", 0.8044, 0.6713, 0.2854], ["Sn", 0.389, 0.1868, 0.9127], ["O", 0.0393, 0.6296, 0.2087], ["O", 0.0631, 0.7197, 0.7015], ["Sn", 0.7729, 0.8252, 0.1941], ["O", 0.0394, 0.8678, 0.5217], ["O", 0.0687, 0.4032, 0.0945], ["O", 0.3088, 0.7676, 0.5222], ["O", 0.7351, 0.0973, 0.7127], ["O", 0.578, 0.7694, 0.4586], ["O", 0.5692, 0.3435, 0.3355], ["O", 0.6317, 0.1373, 0.1975], ["Zr", 0.7714, 0.1445, 0.0899], ["O", 0.5094, 0.6714, 0.7247], ["O", 0.3839, 0.3833, 0.1831], ["O", 0.876, 0.2984, 0.7163], ["O", 0.5884, 0.5934, 0.295], ["Sn", 0.5922, 0.1796, 0.6796], ["O", 0.5046, 0.2119, 0.533], ["O", 0.9627, 0.3696, 0.5013], ["O", 0.3563, 0.0055, 0.8592], ["O", 0.2505, 0.523, 0.6147], ["Sn", 0.2209, 0.9524, 0.972], ["O", 0.3108, 0.6999, 0.7865], ["O", 0.967, 0.1276, 0.1108], ["O", 0.081, 0.6792, 0.0023], ["O", 0.9347, 0.849, 0.2671], ["Sn", 0.4249, 0.4821, 0.0434], ["O", 0.7618, 0.4777, 0.4176], ["O", 0.196, 0.9463, 0.6523], ["Sn", 0.6969, 0.6483, 0.4391], ["O", 0.41, 0.1495, 0.3192], ["O", 0.7273, 0.5836, 0.6095], ["Zr", 0.2042, 0.8921, 0.464], ["O", 0.2652, 0.5534, 0.0933], ["O", 0.8196, 0.7977, 0.0295], ["O", 0.6035, 0.8371, 0.1921], ["O", 0.2136, 0.1294, 0.9842], ["O", 0.305, 0.2127, 0.7562], ["O", 0.657, 0.5136, 0.8549], ["Sn", 0.3707, 0.6484, 0.6178], ["O", 0.1551, 0.0301, 0.3385], ["O", 0.3474, 0.3698, 0.9253], ["O", 0.9307, 0.9839, 0.8402], ["O", 0.81, 0.0107, 0.2082], ["O", 0.1493, 0.5024, 0.8424], ["Sn", 0.1497, 0.686, 0.8449], ["Sn", 0.8092, 0.401, 0.5756], ["Sn", 0.9669, 0.1907, 0.5202], ["Zr", 0.8643, 0.1435, 0.8139], ["O", 0.1261, 0.3483, 0.6765], ["O", 0.6468, 0.3605, 0.634], ["Sn", 0.2465, 0.1805, 0.3706], ["Zr", 0.7527, 0.1433, 0.3486], ["O", 0.4899, 0.0234, 0.6403], ["Sn", 0.4967, 0.2452, 0.2008], ["O", 0.8053, 0.5096, 0.1125], ["Sn", 0.9089, 0.6704, 0.6316], ["O", 0.122, 0.2456, 0.4656], ["O", 0.5428, 0.2119, 0.8382], ["O", 0.4902, 0.6254, 0.9858], ["Sn", 0.0887, 0.2318, 0.0499], ["O", 0.3096, 0.3443, 0.4385], ["O", 0.1258, 0.8677, 0.8558], ["Sn", 0.5874, 0.5163, 0.7006], ["O", 0.4378, 0.4131, 0.6935], ["O", 0.6441, 0.0386, 0.4245], ["O", 0.3537, 0.7116, 0.2318], ["O", 0.3144, 0.8068, 0.0057], ["O", 0.1838, 0.2495, 0.2108], ["O", 0.0207, 0.5974, 0.4937], ["O", 0.9802, 0.0889, 0.6572], ["Zr", 0.776, 0.877, 0.8839], ["O", 0.4379, 0.1569, 0.0688], ["O", 0.021, 0.2516, 0.8906], ["O", 0.7824, 0.289, 0.229], ["Sn", 0.7393, 0.4279, 0.9702], ["Zr", 0.0253, 0.9116, 0.7019], ["Sn", 0.2757, 0.3995, 0.7546], ["O", 0.9169, 0.5082, 0.685], ["O", 0.9081, 0.4878, 0.9187], ["O", 0.3044, 0.0682, 0.5064], ["O", 0.1647, 0.4955, 0.345], ["O", 0.1352, 0.9128, 0.1209], ["O", 0.7903, 0.2317, 0.4999], ["Zr", 0.2017, 0.7336, 0.1611]]}, "structure_after_r2scan": {"lattice_angstrom": [[11.518, -0.152, 0.035], [-0.152, 11.404, -0.038], [0.035, -0.038, 11.399]], "sites_fractional": [["Zr", 0.7096, 0.439, 0.2459], ["O", 0.8388, 0.7204, 0.4704], ["O", 0.767, 0.0432, 0.9458], ["Zr", 0.0054, 0.9984, 0.2389], ["Sn", 0.2447, 0.4215, 0.2158], ["Zr", 0.1265, 0.4499, 0.5026], ["O", 0.8447, 0.805, 0.7229], ["Sn", 0.0038, 0.4013, 0.7912], ["Sn", 0.99, 0.547, 0.0772], ["O", 0.9266, 0.1022, 0.3729], ["Sn", 0.4841, 0.7984, 0.3205], ["O", 0.6006, 0.856, 0.8796], ["O", 0.6051, 0.4141, 0.069], ["Sn", 0.9984, 0.7217, 0.3797], ["Sn", 0.4765, 0.0703, 0.4605], ["Sn", 0.4894, 0.3869, 0.4355], ["Zr", 0.455, 0.7638, 0.8904], ["O", 0.7891, 0.2703, 0.9437], ["Sn", 0.3139, 0.0607, 0.6844], ["O", 0.3965, 0.9233, 0.3978], ["O", 0.4886, 0.5052, 0.5706], ["O", 0.1541, 0.7926, 0.3248], ["O", 0.7303, 0.6612, 0.2653], ["Sn", 0.3734, 0.1827, 0.9155], ["O", 0.0374, 0.6389, 0.218], ["O", 0.0458, 0.7151, 0.71], ["Sn", 0.7622, 0.8236, 0.1954], ["O", 0.0381, 0.8516, 0.5116], ["O", 0.084, 0.4054, 0.1092], ["O", 0.2958, 0.752, 0.5177], ["O", 0.7258, 0.105, 0.715], ["O", 0.5477, 0.732, 0.4649], ["O", 0.5953, 0.2963, 0.3173], ["O", 0.6414, 0.1304, 0.169], ["Zr", 0.7902, 0.1492, 0.0802], ["O", 0.5152, 0.6839, 0.7239], ["O", 0.4084, 0.3706, 0.1601], ["O", 0.8917, 0.288, 0.7009], ["O", 0.5625, 0.5173, 0.3394], ["Sn", 0.5871, 0.1951, 0.6929], ["O", 0.5093, 0.2405, 0.5358], ["O", 0.9623, 0.3736, 0.497], ["O", 0.3457, 0.0064, 0.8504], ["O", 0.2669, 0.5119, 0.6178], ["Sn", 0.2145, 0.9498, 0.9724], ["O", 0.3101, 0.709, 0.7795], ["O", 0.9788, 0.1288, 0.1121], ["O", 0.0944, 0.6748, 0.0077], ["O", 0.9224, 0.8402, 0.2721], ["Sn", 0.4293, 0.4744, 0.0133], ["O", 0.7668, 0.4686, 0.4133], ["O", 0.1916, 0.9462, 0.6436], ["Sn", 0.6836, 0.6309, 0.435], ["O", 0.4079, 0.1426, 0.3122], ["O", 0.7177, 0.5814, 0.6056], ["Zr", 0.2143, 0.8942, 0.4637], ["O", 0.2843, 0.5495, 0.1017], ["O", 0.8079, 0.799, 0.0301], ["O", 0.5982, 0.8632, 0.211], ["O", 0.2012, 0.1239, 0.971], ["O", 0.3138, 0.224, 0.7466], ["O", 0.6898, 0.5505, 0.8569], ["Sn", 0.3807, 0.6502, 0.6156], ["O", 0.1507, 0.0306, 0.3413], ["O", 0.3011, 0.3457, 0.9468], ["O", 0.9302, 0.9786, 0.8325], ["O", 0.8142, 0.0097, 0.2059], ["O", 0.1505, 0.5083, 0.8417], ["Sn", 0.1502, 0.6884, 0.8426], ["Sn", 0.8056, 0.3954, 0.575], ["Sn", 0.9681, 0.1965, 0.5181], ["Zr", 0.8667, 0.1402, 0.8033], ["O", 0.1271, 0.3515, 0.6771], ["O", 0.6601, 0.363, 0.6771], ["Sn", 0.2441, 0.1816, 0.3628], ["Zr", 0.7488, 0.1448, 0.3406], ["O", 0.4841, 0.044, 0.6424], ["Sn", 0.498, 0.2197, 0.1815], ["O", 0.8221, 0.5041, 0.1162], ["Sn", 0.8941, 0.6649, 0.6294], ["O", 0.1276, 0.2565, 0.4619], ["O", 0.5303, 0.2231, 0.8518], ["O", 0.4901, 0.6348, 0.9884], ["Sn", 0.0989, 0.2409, 0.0472], ["O", 0.3268, 0.3517, 0.3875], ["O", 0.1214, 0.8669, 0.8522], ["Sn", 0.5882, 0.5221, 0.7224], ["O", 0.4379, 0.4647, 0.817], ["O", 0.6343, 0.0388, 0.4139], ["O", 0.3594, 0.7269, 0.2335], ["O", 0.3089, 0.8085, 0.0045], ["O", 0.1992, 0.2465, 0.202], ["O", 0.0254, 0.5989, 0.5024], ["O", 0.9775, 0.0808, 0.6458], ["Zr", 0.7717, 0.8749, 0.8809], ["O", 0.4192, 0.122, 0.0655], ["O", 0.0199, 0.2554, 0.8921], ["O", 0.7988, 0.2859, 0.2206], ["Sn", 0.7506, 0.438, 0.9638], ["Zr", 0.0196, 0.9051, 0.6981], ["Sn", 0.2748, 0.4035, 0.7654], ["O", 0.9028, 0.504, 0.6891], ["O", 0.9227, 0.4901, 0.9217], ["O", 0.3009, 0.0879, 0.5086], ["O", 0.1703, 0.5016, 0.3448], ["O", 0.1311, 0.9101, 0.1226], ["O", 0.7858, 0.2312, 0.4958], ["Zr", 0.2073, 0.7325, 0.1595]]}, "run_times": ["r²SCAN and HSE06 on the channel's crystal in our DFT code (8 atoms): 26 s on 16 vCPUs (Intel Xeon).", "melt, quench and vibrations of the glass with PET-MAD, 6 runs (108 atoms): 1,077 to 2,449 s each on 4 vCPUs (AMD EPYC, Intel Xeon).", "r²SCAN relaxation of the glass in our DFT code, 6 runs (108 atoms): 269 to 759 s each on 16 vCPUs (AMD EPYC, Intel Xeon).", "levels of the glass in our DFT code, once with HSE06 and twice with dielectric-dependent PBE0, 6 runs (108 atoms): 345 to 586 s each on 16 vCPUs (AMD EPYC, Intel Xeon).", "melt and quench of the insulator on the channel with PET-MAD, 10 runs (224 atoms): 591 to 1,166 s each on 16 vCPUs (AMD EPYC, Intel Xeon).", "r²SCAN relaxation of the stack in our DFT code, 10 runs (224 atoms): 145 to 538 s each on 16 vCPUs (AMD EPYC, Intel Xeon)."]}